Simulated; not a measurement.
{"material": "amorphous SiO₂/largely crystalline HfO₂ with an oxide layer of Be", "family": "dipole layers between amorphous silica and largely crystalline hafnia", "design": {"dopant": "Be", "codopant": null, "share": 50}, "added_cations_1e14_per_cm2": {"Be": 7.26}, "method": "Learned potentials made this structure. NEP89 quenched the two films, and PET-MAD relaxed them, and then, with every mass set to 25 u, melted the middle of the stack at 5000 K, held it at 3200 K for 4.5 ps, cooled it to 1400 K in 9 ps and then to 100 K, and relaxed it. r²SCAN at 500 eV (PAW, Γ point, dipole correction) then relaxed it for up to 12 steps, towards 0.12 eV/Å. Atoms tagged 0 stayed where the potentials put them, and those tagged 2 moved as one body. The undoped stacks' and crystalline oxides' values were calculated beforehand in the DFT code, with the same PAW files. A threshold shift is the vacuum step of a blank, which is the same stack with a layer of HfO₂, less this stack's.", "check_against_measurements": "This method missed its check: for six elements, differences between mean shifts were 0.32 V off, where 0.25 was allowed and predicting no change gives 0.44. That supports a large change's direction, and not its size. The other quantities are unchecked. No measured shift was compared for Be.", "limits": "There is no silicon channel, gate metal or fixed charge, and the layer was put at the interface by hand. The potentials have no explicit long-range electrostatics. PET-MAD's energies favour large dipoles more than r²SCAN's do, so it probably exaggerates differences between layers. The slab's free faces can set its gap. The melt's height is fixed by an assumed volume for each oxide, which the added thickness mostly repeats.", "note": "This is one small glass. Its step scatters from glass to glass by 0.6 to 1.2 V, depending on the layer, so only the mean of many is a prediction. A state's shares are as the DFT code divides it among the atoms, and another division would give other shares.", "zero_of_the_shifts": "The blank only adds HfO₂ to HfO₂, which should shift nothing, yet its vacuum step lies 0.26 ± 0.05 V from that of the stack with no layer, for an unknown cause. So the zero of these shifts is unsure by about that much, and those from the blank were mostly more negative than the measured ones.", "threshold_shift_of_all_cells_V": {"mean": 0.151, "standard_error": 0.078, "cells": 127, "mean_from_the_stack_with_no_layer": 0.411}, "r2SCAN": {"vacuum_step_hafnia_less_silica_eV": -1.114, "slab_gap_eV": 3.654, "highest_filled_state_shares": {"O": 0.94, "Si": 0.0, "Hf": 0.06, "Be": 0.0}, "lowest_empty_state_shares": {"O": 0.44, "Si": 0.0, "Hf": 0.56, "Be": 0.0}, "threshold_shift_V": -0.561, "largest_force_left_eV_per_angstrom": 0.086, "dopants": {"Be": {"effective_coordination_number": 3.42, "oxygen_bond_angstrom": 1.598, "share_of_its_oxygens_on_Si": 0.59, "share_of_its_oxygens_on_Hf": 0.74}}, "Si_O_Si_bridges": 38, "oxygens_on_one_Si": 20, "O_O_bonds": 0}, "structure_from_the_learned_potentials": {"cell_angstrom": [10.5, 10.5, 28.0], "elements": "O O O Si O O O Si Si Si O O O O Si O O O O O O O O O O Si Si O O O Si Si O Si O O Si O O O Si Si Si O Si O O Si O O O O O O O O Si O Si O O Si Si O Si O Si Si O Si O O O Hf O O Hf O O Hf O O O Hf O O Hf Hf Hf O O Hf Hf O O O Hf Hf O O O O O O O Hf O Hf Hf Hf O O O O O O O Hf O O Hf O O Hf O Hf O O O Hf Hf O Hf O O O O O O O O Hf Hf O Be Be Be O Be O O O O O Be Be Be Be O O", "tags": "1001110110101101100000101001101011100010000010100111001000101100001101112212211111121222211122112122221221111212122211112211211111112121122221211111111111111111", "positions_angstrom": [[7.218, 9.61, 12.407], [8.244, 7.063, 5.377], [1.873, 1.411, 7.196], [2.445, 5.084, 11.448], [0.013, 5.424, 14.256], [2.37, 6.296, 10.378], [1.326, 9.439, 7.465], [7.617, 5.5, 11.471], [9.935, 2.599, 9.881], [7.905, 9.722, 8.672], [5.146, 5.831, 14.432], [9.821, 8.393, 6.655], [4.873, 10.324, 11.157], [8.218, 9.338, 17.399], [4.308, 3.884, 6.585], [6.223, 9.624, 14.82], [5.541, 3.286, 10.369], [9.495, 9.501, 9.002], [7.973, 9.884, 5.462], [5.726, 4.216, 5.862], [7.394, 2.097, 5.729], [3.8, 10.243, 7.69], [9.026, 9.741, 14.319], [7.485, 3.846, 7.779], [7.627, 5.78, 9.845], [7.238, 3.66, 6.166], [0.405, 1.994, 6.946], [0.793, 2.356, 10.735], [6.201, 6.009, 11.984], [1.698, 5.361, 7.932], [7.548, 9.233, 13.924], [2.68, 9.256, 8.313], [3.056, 3.879, 10.574], [3.329, 9.939, 11.255], [8.856, 1.808, 10.772], [7.784, 0.582, 7.792], [1.443, 4.853, 6.402], [3.001, 4.612, 5.891], [0.965, 4.78, 12.079], [8.394, 4.509, 5.387], [8.338, 4.94, 8.636], [3.43, 1.327, 7.586], [1.965, 6.646, 8.871], [0.536, 7.417, 8.928], [6.447, 0.026, 11.348], [4.382, 4.26, 8.189], [9.439, 4.146, 9.602], [0.031, 8.687, 8.058], [7.431, 8.528, 7.634], [2.538, 9.663, 9.88], [2.533, 0.65, 11.976], [7.29, 7.624, 14.127], [0.649, 3.451, 6.309], [0.347, 5.81, 5.598], [7.027, 10.0, 9.956], [4.195, 2.248, 6.498], [9.213, 5.822, 5.913], [9.158, 5.789, 7.54], [6.045, 3.099, 11.88], [9.852, 1.128, 6.065], [0.901, 7.413, 12.765], [3.554, 0.041, 17.029], [8.248, 0.815, 6.238], [3.086, 7.684, 8.253], [8.273, 8.459, 6.218], [10.147, 2.132, 8.341], [2.185, 8.132, 13.313], [4.168, 3.382, 9.539], [3.798, 1.894, 9.058], [5.402, 2.466, 17.171], [2.458, 5.296, 16.356], [8.899, 6.011, 12.393], [9.067, 1.113, 20.347], [5.143, 9.95, 21.048], [7.548, 3.836, 11.871], [3.87, 2.807, 22.246], [5.342, 6.27, 20.735], [6.925, 1.599, 15.014], [9.415, 8.026, 19.885], [0.356, 3.427, 13.709], [9.549, 7.252, 16.061], [1.748, 6.759, 18.747], [2.94, 9.982, 18.383], [2.763, 7.833, 21.992], [3.058, 7.418, 14.553], [0.975, 4.483, 20.552], [5.236, 2.737, 20.705], [7.697, 1.07, 21.883], [0.305, 6.48, 20.535], [3.836, 9.025, 16.284], [1.86, 3.126, 18.204], [0.629, 1.915, 17.244], [2.523, 4.486, 21.855], [3.324, 9.788, 22.44], [8.928, 3.941, 20.09], [10.02, 5.55, 18.356], [10.404, 2.681, 20.812], [0.71, 6.295, 16.98], [5.942, 8.219, 21.537], [6.791, 6.058, 22.233], [3.729, 4.39, 20.21], [6.257, 4.456, 20.328], [8.029, 4.537, 15.356], [8.657, 9.592, 21.846], [1.068, 8.428, 21.082], [8.665, 6.15, 14.597], [9.5, 2.869, 17.818], [5.235, 7.757, 14.984], [3.578, 4.602, 14.758], [7.918, 7.692, 21.407], [4.436, 6.216, 18.455], [9.066, 2.74, 22.365], [4.732, 2.854, 18.593], [1.392, 2.816, 22.417], [1.493, 6.242, 22.296], [1.047, 0.824, 20.877], [0.095, 10.469, 18.18], [6.882, 8.113, 18.12], [4.936, 0.907, 16.837], [9.868, 0.881, 15.784], [10.154, 9.92, 20.284], [3.796, 7.86, 20.334], [2.368, 0.864, 16.215], [2.57, 0.989, 14.108], [6.08, 0.127, 22.623], [3.394, 7.978, 18.393], [0.273, 3.165, 15.63], [0.59, 1.261, 13.27], [5.149, 3.696, 13.04], [9.897, 9.434, 16.5], [8.316, 2.628, 15.856], [3.411, 5.453, 12.704], [7.829, 4.384, 21.73], [1.865, 9.466, 14.292], [6.36, 1.009, 20.319], [7.098, 6.922, 19.687], [6.94, 2.76, 17.312], [6.59, 2.823, 22.213], [9.221, 6.116, 21.743], [3.746, 1.011, 20.369], [3.948, 6.098, 22.254], [3.43, 4.382, 18.176], [2.622, 1.207, 22.016], [2.402, 3.084, 14.012], [5.116, 5.37, 12.84], [9.722, 0.829, 14.113], [5.764, 0.661, 14.872], [6.068, 7.236, 16.591], [9.322, 4.197, 18.62], [4.43, 0.801, 14.129], [1.31, 8.25, 16.634], [9.024, 2.354, 13.588], [5.392, 9.076, 18.85], [4.461, 3.554, 16.295], [8.329, 2.322, 12.1], [0.152, 6.059, 12.682], [1.136, 1.33, 11.746], [2.41, 8.573, 15.554], [3.264, 8.619, 12.206], [6.646, 1.554, 11.989]]}, "structure_after_r2SCAN": {"cell_angstrom": [10.5, 10.5, 28.0], "elements": "O O O Si O O O Si Si Si O O O O Si O O O O O O O O O O Si Si O O O Si Si O Si O O Si O O O Si Si Si O Si O O Si O O O O O O O O Si O Si O O Si Si O Si O Si Si O Si O O O Hf O O Hf O O Hf O O O Hf O O Hf Hf Hf O O Hf Hf O O O Hf Hf O O O O O O O Hf O Hf Hf Hf O O O O O O O Hf O O Hf O O Hf O Hf O O O Hf Hf O Hf O O O O O O O O Hf Hf O Be Be Be O Be O O O O O Be Be Be Be O O", "tags": "1001110110101101100000101001101011100010000010100111001000101100001101112212211111121222211122112122221221111212122211112211211111112121122221211111111111111111", "positions_angstrom": [[7.027, 9.614, 12.357], [8.244, 7.063, 5.377], [1.873, 1.411, 7.196], [2.366, 5.076, 11.422], [-0.106, 5.536, 14.271], [2.352, 6.304, 10.378], [1.326, 9.439, 7.465], [7.547, 5.511, 11.414], [9.897, 2.606, 9.862], [7.905, 9.722, 8.672], [4.996, 5.888, 14.449], [9.821, 8.393, 6.655], [4.768, 10.412, 11.078], [7.971, 9.491, 17.116], [4.308, 3.884, 6.585], [5.998, 9.691, 14.752], [5.488, 3.358, 10.354], [9.495, 9.501, 9.002], [7.973, 9.884, 5.462], [5.726, 4.216, 5.862], [7.394, 2.097, 5.729], [3.8, 10.243, 7.69], [8.832, 9.814, 14.217], [7.485, 3.846, 7.779], [7.572, 5.794, 9.799], [7.238, 3.66, 6.166], [0.405, 1.994, 6.946], [0.729, 2.414, 10.747], [6.17, 6.018, 12.02], [1.698, 5.361, 7.932], [7.338, 9.301, 13.89], [2.68, 9.256, 8.313], [2.967, 3.868, 10.54], [3.241, 9.989, 11.244], [8.8, 1.794, 10.707], [7.784, 0.582, 7.792], [1.443, 4.853, 6.402], [3.001, 4.612, 5.891], [0.881, 4.829, 12.081], [8.394, 4.509, 5.387], [8.338, 4.94, 8.636], [3.43, 1.327, 7.586], [1.965, 6.646, 8.871], [0.536, 7.417, 8.928], [6.344, 0.059, 11.275], [4.382, 4.26, 8.189], [9.419, 4.16, 9.608], [0.031, 8.687, 8.058], [7.431, 8.528, 7.634], [2.475, 9.671, 9.867], [2.406, 0.668, 11.965], [7.078, 7.696, 14.111], [0.649, 3.451, 6.309], [0.347, 5.81, 5.598], [6.973, 9.991, 9.922], [4.195, 2.248, 6.498], [9.213, 5.822, 5.913], [9.158, 5.789, 7.54], [5.994, 3.137, 11.854], [9.852, 1.128, 6.065], [0.803, 7.474, 12.664], [3.372, 0.11, 16.986], [8.248, 0.815, 6.238], [3.086, 7.684, 8.253], [8.273, 8.459, 6.218], [10.147, 2.132, 8.341], [2.067, 8.188, 13.259], [4.118, 3.394, 9.532], [3.798, 1.894, 9.058], [5.107, 2.626, 17.07], [2.114, 5.357, 16.264], [8.842, 6.053, 12.306], [8.534, 1.295, 20.207], [4.611, 10.132, 20.908], [7.509, 3.854, 11.794], [3.337, 2.989, 22.105], [4.81, 6.452, 20.595], [6.795, 1.593, 14.916], [8.809, 8.232, 19.639], [0.175, 3.49, 13.704], [9.334, 7.404, 15.815], [1.046, 6.818, 18.651], [2.741, 10.038, 18.326], [2.23, 8.014, 21.851], [2.861, 7.408, 14.518], [0.442, 4.665, 20.412], [4.704, 2.919, 20.565], [7.164, 1.252, 21.743], [-0.227, 6.661, 20.395], [3.616, 9.126, 16.194], [1.499, 3.222, 18.136], [0.341, 1.931, 17.215], [1.99, 4.668, 21.714], [2.791, 9.969, 22.3], [8.409, 4.131, 19.915], [9.427, 5.456, 17.844], [9.872, 2.863, 20.672], [0.267, 6.24, 16.713], [5.41, 8.4, 21.396], [6.259, 6.24, 22.092], [3.197, 4.572, 20.069], [5.725, 4.638, 20.188], [7.843, 4.568, 15.078], [8.124, 9.773, 21.705], [0.536, 8.61, 20.942], [8.443, 6.215, 14.399], [9.162, 2.788, 17.8], [5.06, 7.816, 15.029], [3.307, 4.795, 14.701], [7.385, 7.874, 21.266], [3.832, 6.402, 18.259], [8.533, 2.922, 22.224], [4.401, 3.024, 18.469], [0.859, 2.998, 22.277], [0.961, 6.423, 22.156], [0.514, 1.006, 20.736], [-0.204, 10.51, 18.096], [6.699, 8.353, 18.136], [4.712, 1.037, 16.819], [9.714, 0.946, 15.669], [9.622, 10.102, 20.143], [3.264, 8.042, 20.193], [2.163, 0.933, 16.186], [2.406, 1.068, 14.107], [5.548, 0.309, 22.482], [2.666, 8.009, 18.244], [-0.034, 3.273, 15.622], [0.456, 1.316, 13.242], [5.126, 3.726, 13.024], [9.673, 9.498, 16.34], [8.091, 2.702, 15.758], [3.344, 5.451, 12.657], [7.296, 4.566, 21.59], [1.713, 9.504, 14.237], [5.828, 1.191, 20.178], [6.597, 7.018, 19.6], [6.631, 3.02, 17.111], [6.058, 3.004, 22.073], [8.689, 6.298, 21.602], [3.214, 1.193, 20.229], [3.415, 6.28, 22.114], [3.032, 4.471, 18.033], [2.09, 1.388, 21.876], [2.194, 3.17, 14.012], [5.079, 5.36, 12.886], [9.556, 0.898, 14.029], [5.598, 0.722, 14.749], [5.842, 7.388, 16.665], [8.79, 4.191, 18.417], [4.261, 0.923, 14.065], [1.166, 8.244, 16.586], [8.881, 2.368, 13.502], [5.347, 9.398, 18.924], [4.132, 3.652, 16.176], [8.244, 2.32, 12.015], [0.083, 6.119, 12.661], [1.032, 1.373, 11.75], [2.235, 8.613, 15.486], [3.204, 8.679, 12.211], [6.58, 1.583, 11.912]]}, "run_times": ["melt and quench of 2 cells with the learned potential PET-MAD, 64 runs (160 atoms): 2,552 to 5,423 s each on 4 vCPUs (AMD EPYC, Intel Xeon).", "r²SCAN relaxation, 127 runs (160 atoms): 100 to 763 s each on 16 vCPUs (AMD EPYC, Intel Xeon).", "HSE06 single point, 4 runs (160 atoms): 381 to 795 s each on 16 vCPUs (AMD EPYC, Intel Xeon)."]}